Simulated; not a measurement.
{"material": "Pnma IrSi(010) on Fm-3m CoSi₂(111)", "family": "joints between two conductors", "design": {"substrate": "CoSi2", "film": "IrSi", "fit": 1}, "method": "One abrupt interface between two stoichiometric slabs in vacuum, at 0 K, with the film strained to the substrate. Indices are on the axes of each space group's standard setting. Each crystal was relaxed beforehand in r²SCAN+rVV10 in VASP. The learned potential PET-MAD ranked its faces and endings, and with D3 chose the arrangement, and but for magnetic metals and some other magnets set the film's thinning and inner displacements and each slab's far face, which DFT holds as they are. r²SCAN+rVV10 in our DFT code (PAW, 480 eV, dipole correction) relaxed up to 6 Å on each side of the interface, and the same atoms of each slab alone, for up to three pairs of endings. The values are those of the pair with the highest work of separation less the cost of its two cuts, which is the potential's less what the bare slabs gain in DFT.", "check_against_measurements": {"summary": "The works were compared with published values for 30 pairs. The 6 pairs of solid elements, whose values rest on estimated surface energies, were 0.27 J/m² off (root mean square), but the 24 of a metal on a carbide, nitride or boride, mostly measured as liquid drops and then raised by 28% (the median by which the solid metals' calculated surface energies exceed their liquids' measured surface tensions), were 1.3 J/m² too high on average, and their differences hardly beat predicting none (1.15 against 1.26 J/m²). The work functions of 41 faces, nearly all of elements, were 0.31 eV off, and 0.11 eV too low on average. Works between other compounds, and the distance, are unchecked. About a fifth of the library was added after this comparison: most of its magnets, ordered alloys and semimetals, every crystal of over 24 atoms, and those with Pr, Nd or a noble gas.", "properties": {"work of separation": {"bar": "missed, with an error in a change of 1.18 J/m², against a bar of 0.45 and 1.44 for predicting no change", "least_change_taken_as_resolved": "1.45 J/m²"}, "contact potential": {"bar": "missed, with an error in a change of 0.41 eV, against a bar of 0.30 and 0.82 for predicting no change", "least_change_taken_as_resolved": "0.45 eV"}}}, "warnings": ["Nothing tests how far the two crystals would react in time, or whether this interface could be grown. Other faces, endings or oxygen contents can give very different values."], "substrate": {"formula": "CoSi2", "space_group": "Fm-3m", "lattice_lengths_A": [5.308, 5.308, 5.308], "face": "(111)", "cells_in_the_ending": 1, "outer_planes_before_relaxing": "Si, Co at 0.8 Å, Si at 1.5 Å", "on_the_relaxed_bare_face": "each element's outermost atom lies at a depth of 0.0 Å for Si and 0.7 Å for Co", "bare_work_function_eV": 5.22}, "film": {"formula": "IrSi", "space_group": "Pnma", "lattice_lengths_A": [5.529, 3.248, 6.244], "face": "(010)", "cells_in_the_ending": 1, "outer_planes_before_relaxing": "Ir₂Si₂, Ir₂Si₂ at 1.6 Å", "on_the_relaxed_bare_face": "each element's outermost atom lies at a depth of 0.0 Å for Si and 0.2 Å for Ir", "note": "The lattice lengths are the unstrained crystal's, and the bare levels the strained film's.", "bare_work_function_eV": 5.06}, "fit": "2 cells of IrSi(010) on 6 of CoSi₂(111), with [001] along [1-21], in 73.2 Å² and 136 atoms; the film is strained by +4.1% and +1.8% in the plane and −6.4% along its normal", "values": {"work_of_separation_J_per_m2": 3.13, "shortest_distance_across_A": 2.25, "contact_potential_eV": -0.16}, "standard_errors": {}, "definitions": {"work_of_separation_J_per_m2": "The energy to part the interface into two relaxed slabs, with the film still strained.", "shortest_distance_across_A": "The shortest distance between an atom of the substrate and one of the film.", "contact_potential_eV": "The film's work function less the substrate's, on the bare faces that join."}, "search": ["the learned potential PET-MAD, with D3's dispersion, relaxed 32 placings, and has a work of separation of 3.08 J/m² for this one", "CoSi₂ ends, before relaxing and in one cell of its face, in Si, Co at 0.8 Å, Si at 1.5 Å", "IrSi ends, before relaxing and in one cell of its face, in Ir₂Si₂, Ir₂Si₂ at 1.6 Å"], "other_endings": [], "bonding": "shortest distance across 2.25 Å (Si–Si, the film's atom first); contacts within 1.17 times their covalent radii and 0.7 Å of both atoms' shortest: Si–Si 6.8 per nm² at 2.25–2.54 Å, Si–Co 4.1 per nm² at 2.32–2.59 Å, Ir–Si 6.8 per nm² at 2.33–2.77 Å, Ir–Co 4.1 per nm² at 2.68–2.92 Å", "structure": {"cell_A": [[0.0, 6.501, 0.0], [-11.26, 0.0, 0.0], [0.0, 0.0, 36.0]], "symbols": "Si Co Si Si Co Si Si Co Si Si Co Si Si Co Si Si Co Si Si Co Si Si Co Si Si Co Si Si Co Si Si Co Si Si Co Si Si Co Si Si Co Si Si Co Si Si Co Si Si Co Si Si Co Si Si Co Si Si Co Si Si Co Si Si Co Si Si Co Si Si Co Si Ir Ir Si Si Ir Ir Si Si Ir Ir Si Si Ir Ir Si Si Ir Ir Si Si Ir Ir Si Si Ir Ir Si Si Ir Ir Si Si Ir Ir Si Si Ir Ir Si Si Ir Ir Si Si Ir Ir Si Si Ir Ir Si Si Ir Ir Si Si Ir Ir Si Si Ir Ir Si Si", "substrate_atoms": 72, "positions_from_the_learned_potential_A": [[-7.51, 2.17, 6.51], [-7.51, 6.5, 7.13], [-5.63, 1.08, 7.91], [-7.51, 0.0, 9.43], [-5.64, 1.08, 10.2], [-7.51, 2.17, 10.97], [-5.62, 1.1, 12.49], [-7.53, 2.17, 13.21], [-7.5, 0.03, 14.03], [-7.5, 2.21, 15.44], [-7.47, 0.1, 16.37], [-5.61, 1.22, 17.06], [-9.39, 5.42, 6.51], [-9.39, 3.25, 7.13], [-7.51, 4.33, 7.91], [-9.39, 3.25, 9.43], [-7.51, 4.33, 10.2], [-9.39, 5.42, 10.97], [-7.51, 4.34, 12.48], [-9.37, 5.42, 13.26], [-9.39, 3.25, 14.02], [-9.31, 5.43, 15.52], [-9.38, 3.25, 16.33], [-7.41, 4.36, 16.97], [-3.76, 2.17, 6.51], [-3.76, 6.5, 7.13], [-1.88, 1.08, 7.91], [-3.76, 0.0, 9.43], [-1.88, 1.08, 10.2], [-3.76, 2.17, 10.97], [-1.87, 1.06, 12.5], [-3.73, 2.16, 13.27], [-3.77, 6.5, 14.02], [-3.75, 2.13, 15.53], [-3.85, 6.48, 16.38], [-1.89, 0.96, 16.88], [-5.64, 5.42, 6.51], [-5.63, 3.25, 7.13], [-3.76, 4.33, 7.91], [-5.63, 3.25, 9.43], [-3.76, 4.33, 10.2], [-5.63, 5.42, 10.97], [-3.75, 4.33, 12.5], [-5.64, 5.44, 13.24], [-5.63, 3.26, 13.93], [-5.67, 5.46, 15.5], [-5.63, 3.27, 16.15], [-3.85, 4.27, 16.93], [-0.01, 2.17, 6.51], [-0.0, 6.5, 7.13], [-9.39, 1.08, 7.91], [-0.0, 0.0, 9.43], [-9.39, 1.08, 10.2], [-0.0, 2.17, 10.97], [-9.41, 1.08, 12.49], [-0.02, 2.16, 13.29], [-11.25, 6.48, 14.04], [-0.01, 2.14, 15.55], [-11.19, 6.45, 16.38], [-9.38, 1.09, 16.85], [-1.88, 5.42, 6.51], [-1.88, 3.25, 7.13], [-0.0, 4.33, 7.91], [-1.88, 3.25, 9.43], [-0.01, 4.33, 10.2], [-1.88, 5.42, 10.97], [-0.0, 4.33, 12.51], [-1.88, 5.39, 13.32], [-1.88, 3.23, 14.08], [-1.91, 5.38, 15.58], [-1.88, 3.22, 16.49], [-11.24, 4.32, 16.86], [-5.85, 0.68, 29.3], [-3.04, 0.11, 29.3], [-6.87, 5.06, 29.49], [-4.06, 2.23, 29.49], [-5.83, 3.4, 28.1], [-8.65, 3.88, 28.1], [-4.75, 5.59, 28.04], [-7.57, 1.69, 28.04], [-5.8, 0.67, 26.4], [-2.99, 0.11, 26.4], [-6.87, 4.89, 26.48], [-4.06, 2.39, 26.49], [-5.84, 3.35, 24.94], [-8.65, 3.93, 24.94], [-4.74, 5.63, 24.94], [-7.55, 1.65, 24.94], [-5.81, 0.64, 23.41], [-3.0, 0.14, 23.45], [-6.87, 4.87, 23.37], [-4.08, 2.38, 23.4], [-5.83, 3.31, 21.81], [-8.61, 3.89, 21.86], [-4.79, 5.6, 21.84], [-7.56, 1.62, 21.85], [-5.77, 0.53, 20.24], [-2.97, 0.15, 20.49], [-6.79, 4.86, 20.12], [-4.11, 2.37, 20.29], [-5.87, 3.07, 18.79], [-8.66, 3.97, 18.9], [-4.2, 6.1, 18.59], [-7.61, 1.43, 18.61], [-0.22, 0.68, 29.3], [-8.67, 0.11, 29.3], [-1.24, 5.06, 29.49], [-9.69, 2.23, 29.49], [-0.2, 3.4, 28.1], [-3.02, 3.88, 28.1], [-10.38, 5.59, 28.04], [-1.94, 1.69, 28.04], [-0.17, 0.67, 26.4], [-8.62, 0.11, 26.4], [-1.24, 4.89, 26.48], [-9.69, 2.39, 26.49], [-0.21, 3.35, 24.94], [-3.02, 3.93, 24.94], [-10.37, 5.63, 24.94], [-1.92, 1.65, 24.94], [-0.17, 0.68, 23.45], [-8.61, 0.1, 23.43], [-1.26, 4.93, 23.43], [-9.66, 2.39, 23.4], [-0.16, 3.42, 21.95], [-3.01, 3.93, 21.93], [-10.35, 5.63, 21.91], [-1.92, 1.72, 21.96], [-0.16, 0.73, 20.46], [-8.61, 0.1, 20.35], [-1.2, 4.99, 20.37], [-9.64, 2.34, 20.28], [-0.14, 3.46, 19.02], [-2.94, 3.94, 19.05], [-10.47, 5.83, 18.69], [-1.87, 1.77, 18.99]], "relaxed_positions_A": [[-7.51, 2.17, 6.51], [-7.51, 6.5, 7.13], [-5.63, 1.08, 7.91], [-7.51, 0.0, 9.43], [-5.64, 1.08, 10.2], [-7.51, 2.17, 10.97], [-5.63, 1.11, 12.49], [-7.53, 2.2, 13.22], [-7.51, 0.05, 14.03], [-7.51, 2.24, 15.44], [-7.47, 0.15, 16.39], [-5.61, 1.24, 17.09], [-9.39, 5.42, 6.51], [-9.39, 3.25, 7.13], [-7.51, 4.33, 7.91], [-9.39, 3.25, 9.43], [-7.51, 4.33, 10.2], [-9.39, 5.42, 10.97], [-7.52, 4.36, 12.49], [-9.38, 5.44, 13.26], [-9.4, 3.27, 14.01], [-9.3, 5.44, 15.53], [-9.38, 3.27, 16.3], [-7.43, 4.4, 17.0], [-3.76, 2.17, 6.51], [-3.76, 6.5, 7.13], [-1.88, 1.08, 7.91], [-3.76, 0.0, 9.43], [-1.88, 1.08, 10.2], [-3.76, 2.17, 10.97], [-1.87, 1.07, 12.51], [-3.74, 2.17, 13.27], [-3.77, 6.5, 14.05], [-3.77, 2.13, 15.53], [-3.87, 6.47, 16.42], [-1.9, 0.97, 16.89], [-5.64, 5.42, 6.51], [-5.63, 3.25, 7.13], [-3.76, 4.33, 7.91], [-5.63, 3.25, 9.43], [-3.76, 4.33, 10.2], [-5.63, 5.42, 10.97], [-3.75, 4.35, 12.51], [-5.64, 5.45, 13.24], [-5.63, 3.27, 13.95], [-5.69, 5.47, 15.51], [-5.66, 3.3, 16.18], [-3.85, 4.25, 16.95], [-0.01, 2.17, 6.51], [-0.0, 6.5, 7.13], [-9.39, 1.08, 7.91], [-0.0, 0.0, 9.43], [-9.39, 1.08, 10.2], [-0.0, 2.17, 10.97], [-9.41, 1.1, 12.5], [-0.02, 2.17, 13.28], [-11.25, 6.5, 14.06], [-0.01, 2.15, 15.56], [-11.17, 6.45, 16.42], [-9.38, 1.13, 16.89], [-1.88, 5.42, 6.51], [-1.88, 3.25, 7.13], [-0.0, 4.33, 7.91], [-1.88, 3.25, 9.43], [-0.01, 4.33, 10.2], [-1.88, 5.42, 10.97], [-0.01, 4.34, 12.52], [-1.88, 5.42, 13.32], [-1.88, 3.25, 14.07], [-1.9, 5.38, 15.6], [-1.89, 3.22, 16.42], [-11.26, 4.3, 16.93], [-5.86, 0.66, 29.36], [-3.05, 0.1, 29.36], [-6.88, 5.04, 29.54], [-4.06, 2.22, 29.55], [-5.84, 3.39, 28.15], [-8.66, 3.87, 28.16], [-4.76, 5.58, 28.1], [-7.58, 1.68, 28.1], [-5.81, 0.66, 26.46], [-3.0, 0.1, 26.46], [-6.88, 4.88, 26.54], [-4.07, 2.38, 26.54], [-5.85, 3.34, 25.0], [-8.66, 3.92, 25.0], [-4.75, 5.62, 25.0], [-7.56, 1.64, 25.0], [-5.81, 0.63, 23.45], [-2.99, 0.13, 23.49], [-6.86, 4.86, 23.42], [-4.07, 2.37, 23.45], [-5.82, 3.3, 21.85], [-8.61, 3.88, 21.89], [-4.81, 5.57, 21.89], [-7.58, 1.61, 21.88], [-5.79, 0.53, 20.3], [-2.99, 0.11, 20.55], [-6.81, 4.85, 20.18], [-4.08, 2.35, 20.31], [-5.85, 3.07, 18.84], [-8.65, 3.96, 18.94], [-4.29, 6.02, 18.66], [-7.59, 1.39, 18.66], [-0.23, 0.66, 29.36], [-8.68, 0.1, 29.36], [-1.25, 5.04, 29.54], [-9.69, 2.22, 29.55], [-0.21, 3.39, 28.15], [-3.03, 3.87, 28.16], [-10.39, 5.58, 28.1], [-1.95, 1.68, 28.1], [-0.18, 0.66, 26.46], [-8.63, 0.1, 26.46], [-1.25, 4.88, 26.54], [-9.7, 2.38, 26.54], [-0.22, 3.34, 25.0], [-3.03, 3.92, 25.0], [-10.38, 5.62, 25.0], [-1.93, 1.64, 25.0], [-0.16, 0.66, 23.5], [-8.6, 0.09, 23.47], [-1.24, 4.91, 23.48], [-9.65, 2.37, 23.45], [-0.16, 3.38, 22.0], [-3.0, 3.93, 21.96], [-10.37, 5.6, 21.95], [-1.94, 1.72, 21.99], [-0.18, 0.72, 20.51], [-8.63, 0.06, 20.4], [-1.2, 4.98, 20.42], [-9.64, 2.31, 20.32], [-0.14, 3.43, 19.09], [-2.92, 3.92, 19.06], [-10.44, 5.8, 18.74], [-1.86, 1.71, 19.01]], "largest_force_eV_per_A": 0.049}, "run_times": ["structure search with the learned potential PET-MAD and D3 (136 atoms): 264 s on 16 vCPUs (AMD EPYC).", "r²SCAN+rVV10 relaxation of a slab in our DFT code, 3 runs (64 to 136 atoms): 78 to 509 s each on 16 vCPUs (AMD EPYC).", "r²SCAN+rVV10 single point of a slab in our DFT code, 3 runs (64 to 136 atoms): 56 to 280 s each on 16 vCPUs (AMD EPYC)."]}